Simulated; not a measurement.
{"formula": "HfTiNbAu", "space_group": "P4mm", "property": "orbital make-up of the electronic states", "method": {"name": "r²SCAN, with Löwdin's projections of the states", "program": "our DFT code", "known_error": "In our tests on 61 crystals, our DFT code and VASP agreed within 0.05 eV on a centre and 1 point on a share nine times in ten, but another choice of orbitals often changes a share by 10 to 60% of itself, and typically moves a centre by 0.1 eV, or by 0.3 for an early metal's d and 0.7 for a metal's p."}, "notes": ["Our DFT code projects the states on free atoms' orbitals, made orthogonal by Löwdin's method, and our own script averages over energy, so counts and shares are approximate.", "A shell's centre is the mean energy of the middle 80% of its filled states, over all its element's atoms, and its marks are the means around their 10% and 90% points. Its count includes its share of the bonds, so a formally empty shell has one too.", "Energies are from the Fermi level, and states are counted down to −12 eV, or −17 for Hf 5d, Ti 3d and Nb 4d. A shell may have gaps between its marks, so its centre is a mean and needn't be a level. Weight in a distant band can pull a mark far out, and the centre too.", "Densities of states are of both spins, and are converged to about 5%, except beside narrow peaks and in dips. Those at the Fermi level are averaged over about 0.1 eV, so beside a steep edge they take in its tail.", "The rest of the states lies in shells that aren't named, such as most elements' outer s, or in no orbital, as between the atoms. Most metals' empty p shells aren't projected on, so their neighbours' counts and shares take in part of that weight.", "These states are calculated without spin–orbit coupling, which would split Au 5d and Hf 5d."], "values": {"filled_shells": {"Hf 5d": {"electrons_per_atom": 3.1, "centre_eV": -2.0, "lower_mark_eV": -5.5, "upper_mark_eV": -0.3}, "Ti 3d": {"electrons_per_atom": 2.8, "centre_eV": -1.28, "lower_mark_eV": -4.2, "upper_mark_eV": -0.2}, "Nb 4d": {"electrons_per_atom": 4.5, "centre_eV": -1.45, "lower_mark_eV": -3.2, "upper_mark_eV": -0.4}, "Au 5d": {"electrons_per_atom": 9.5, "centre_eV": -5.45, "lower_mark_eV": -6.1, "upper_mark_eV": -4.0}}, "states_at_the_fermi_level_per_eV_per_atom": 0.96, "mean_states_per_eV_per_atom_in_ranges_from_the_fermi_level": {"−1.5 to 0 eV": 1.07, "−0.3 to 0 eV": 1.05, "0 to 0.3 eV": 0.93, "0 to 1.5 eV": 0.8}, "shares_at_the_fermi_level_percent": {"Ti 3d": 34, "Nb 4d": 24, "Hf 5d": 22, "Au 5d": 4, "the rest": 17}, "states_at_the_fermi_level_per_eV_per_atom_of_its_element": {"Hf 5d": 0.84, "Ti 3d": 1.29, "Nb 4d": 0.92, "Au 5d": 0.16}}, "structure": {"cell": {"a": 3.346, "c": 6.525}, "sites": [["Hf", "1a", 0, 0, 0], ["Ti", "1a", 0, 0, 0.4866], ["Nb", "1b", 0.5, 0.5, 0.2605], ["Au", "1b", 0.5, 0.5, 0.7381]], "relaxed_in": "r²SCAN", "starting_structure": "a calculated one from the Alexandria database"}, "ground_state": {"method": "r²SCAN", "program": "our DFT code", "energy_above_hull_meV_per_atom": 66, "magnetic_order": "none"}, "notes_on_the_results": {"notes": ["Within 1.5 eV of the Fermi level the density of states, per eV and atom and averaged over about 0.1 eV, is highest (1.49) at −0.65 eV. It stays above half of that from −1.33 to +0.97 eV. Within 1.5 eV of the Fermi level it is lowest (0.26) at +1.15 eV."]}, "run_times": {"this_property": ["Our DFT code, r²SCAN single point with density of states (4 atoms, 726 k-points, 4,000-point k-mesh for the density of states): 42 s on 4 vCPUs (AMD EPYC)."]}}